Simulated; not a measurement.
{"formula": "C8H5FeNO2S", "space_group": "P-1", "property": "electric field gradients and quadrupole couplings", "method": {"name": "r²SCAN+rVV10", "program": "dft", "known_error": "In our tests on 74 crystals, 83 quadrupole couplings of various elements lay typically 10% from the measured ones, and within 25% four times in five, though small ones can be far off."}, "notes": ["The gradients are for atoms at rest. Vzz is the tensor's principal value of largest size. A coupling is the size of eQVzz/h, for the isotope's tabulated quadrupole moment Q (Stone, IAEA, INDC(NDS)-0833, 2021). A site's number counts its element's sites in the structure's order.", "Our tests had no ²H, and no ¹⁴N in a molecule. Where water or a CH₃, NH₃ or NH₄ group turns, a measured coupling is an average, and can be far smaller.", "The remaining notes are on the crystal's structure and ground state.", "In a crystal of molecules, the gap in r²SCAN+rVV10 was typically 35 to 45% narrower than by G₀W₀ in our tests."], "caution": "Some of these results are doubtful; see the notes after them.", "structure": {"cell": {"a": 6.651, "b": 6.893, "c": 10.668, "alpha": 93.05, "beta": 94.92, "gamma": 117.6}, "sites": [["N", "2i", 0.1113, 0.3435, 0.137], ["H", "2i", 0.2233, 0.5557, 0.9451], ["H", "2i", 0.2694, 0.6895, 0.7122], ["H", "2i", 0.3071, 0.2098, 0.9496], ["H", "2i", 0.3782, 0.4221, 0.5714], ["H", "2i", 0.3967, 0.1262, 0.7176], ["Fe", "2i", 0.0347, 0.2352, 0.7354], ["C", "2i", 0.1082, 0.2494, 0.2253], ["C", "2i", 0.1328, 0.7153, 0.3805], ["C", "2i", 0.1717, 0.8477, 0.1597], ["C", "2i", 0.2729, 0.4875, 0.8678], ["C", "2i", 0.2961, 0.5567, 0.7448], ["C", "2i", 0.3153, 0.3019, 0.8698], ["C", "2i", 0.3532, 0.4149, 0.6698], ["C", "2i", 0.3668, 0.2612, 0.7482], ["O", "2i", 0.2427, 0.6785, 0.4549], ["O", "2i", 0.3085, 0.9056, 0.0921], ["S", "2i", 0.1058, 0.1204, 0.3531]], "relaxed_in": "r²SCAN+rVV10", "starting_structure": "a measured one from the Crystallography Open Database"}, "values": {"sites": {"N": {"Vzz_1e21_V_per_m2": -6.65, "asymmetry": 0.4, "Vzz_axis": "towards a neighbouring C", "isotope": "14N", "quadrupole_coupling_size_MHz": 3.29, "highest_NQR_line_MHz": 2.8}, "H1": {"Vzz_1e21_V_per_m2": 2.89, "asymmetry": 0.01, "isotope": "2H", "quadrupole_coupling_size_MHz": 0.2, "highest_NQR_line_MHz": 0.15}, "H2": {"Vzz_1e21_V_per_m2": 2.95, "asymmetry": 0.02, "isotope": "2H", "quadrupole_coupling_size_MHz": 0.204, "highest_NQR_line_MHz": 0.154}, "H3": {"Vzz_1e21_V_per_m2": 2.92, "asymmetry": 0.03, "isotope": "2H", "quadrupole_coupling_size_MHz": 0.202, "highest_NQR_line_MHz": 0.153}, "H4": {"Vzz_1e21_V_per_m2": 2.98, "asymmetry": 0.04, "isotope": "2H", "quadrupole_coupling_size_MHz": 0.206, "highest_NQR_line_MHz": 0.157}, "H5": {"Vzz_1e21_V_per_m2": 2.97, "asymmetry": 0.03, "isotope": "2H", "quadrupole_coupling_size_MHz": 0.205, "highest_NQR_line_MHz": 0.155}, "Fe": {"Vzz_1e21_V_per_m2": 8.72, "asymmetry": 0.39}, "C1": {"Vzz_1e21_V_per_m2": -2.81, "asymmetry": 0.02}, "C2": {"Vzz_1e21_V_per_m2": -6.54, "asymmetry": 0.13}, "C3": {"Vzz_1e21_V_per_m2": -6.65, "asymmetry": 0.1}, "C4": {"Vzz_1e21_V_per_m2": 3.53, "asymmetry": 0.39}, "C5": {"Vzz_1e21_V_per_m2": 3.18, "asymmetry": 0.21}, "C6": {"Vzz_1e21_V_per_m2": 2.8, "asymmetry": 0.32}, "C7": {"Vzz_1e21_V_per_m2": 2.67, "asymmetry": 0.32}, "C8": {"Vzz_1e21_V_per_m2": 3.36, "asymmetry": 0.13}, "O1": {"Vzz_1e21_V_per_m2": 1.33, "asymmetry": 0.08, "isotope": "17O", "quadrupole_coupling_size_MHz": 0.825, "highest_NQR_line_MHz": 0.247}, "O2": {"Vzz_1e21_V_per_m2": 1.31, "asymmetry": 0.71, "isotope": "17O", "quadrupole_coupling_size_MHz": 0.81, "highest_NQR_line_MHz": 0.225}, "S": {"Vzz_1e21_V_per_m2": 21.1, "asymmetry": 0.88, "isotope": "33S", "quadrupole_coupling_size_MHz": 35.4, "highest_NQR_line_MHz": 19.8}}}, "ground_state": {"method": "r²SCAN+rVV10", "program": "dft", "energy_above_hull_meV_per_atom": 341, "magnetic_order": "none"}, "notes_on_the_results": {"notes": ["By Löwdin's projections, N's p orbital along the axis of Vzz holds 1.48 electrons, and the two across it 1.15 each on average. These counts move charge from anions to cations, so they compare only between sites with like neighbours, and to about 0.03 electron. In our tests such counts followed large changes of a gradient, but not always those of about 10%.", "Where the asymmetry is near 1, Vzz's sign and axis say little."]}, "run_times": {"this_property": ["r²SCAN+rVV10 single point with electric field gradients (36 atoms, 108 k-points): 26 s on 16 vCPUs (Intel Xeon).", "r²SCAN+rVV10 single point (36 atoms, 108 k-points): 36 s on 16 vCPUs (Intel Xeon).", "Together these used 17 vCPU-minutes."]}}